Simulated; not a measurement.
{"formula": "Tb2ZnMnO6", "space_group": "P2_1/c", "property": "relaxed structure and formation energy", "method": {"name": "r²SCAN+U (U = 1.7 eV on Mn)", "program": "our DFT code", "known_error": "On oxides and halides with a U in our tests, it missed measured formation enthalpies by 0.03 eV per atom and volumes by 1% on average. Its competing phases and elements may have used any of our builds. Put on one zero, their energies agreed within 0.13 meV per atom in nine of ten, but about one magnetic run in fifty ended in another state."}, "notes": ["A learned potential took the relaxation's first steps, and DFT finished it. No distortion of lower symmetry was looked for, except any that an order of spins or orbitals brings, so the crystal may be unstable against one.", "The hull is built from a list of measured and predicted phases of these elements, in the same method. Most of those were relaxed by a learned potential and then loosely by DFT, which in a few left the potential's cell as it was.", "The energies of the metals with a U, and of O₂, F₂ and Cl₂, each have a shift that is fitted to measured formation enthalpies.", "A label such as O1 counts that element's sites, in the structure's order.", "Our list of phases has no other structure of this formula, so none was compared.", "Tb is calculated as trivalent, with its 4f electrons held in the core, so their moment and levels are left out. Its PAW file is pslibrary's, regenerated with an added f projector that was set by agreement with VASP.", "Holding 4f in the core leaves false steps in formation energy from one lanthanide to the next. In our tests against measurement, and relative to La₂O₃, the sesquioxides in plain r²SCAN are bound too weakly by 0.4 eV for each Pr, 0.25 for Nd and 0.1 for Sm, and too strongly by up to 0.1 for Tb to Er and 0.2 for Tm. Gd's and Lu's, with 4f in the valence, are 0.15 and 0.2 too weak on that scale. The steps are smaller in alloys. The energy above the hull mostly cancels these steps. A frozen 4f shell overstates the lanthanides' contraction. In our r²SCAN tests against measured cells, insulators' volumes were typically 2% too large with Pr or Nd and 1 to 2% too small with Dy to Tm, against 0.5% too large with Y, La or Lu. Tb's filled 4f level can really lie above the anions' bands, and narrow the gap greatly. Tb₂O₃'s measured optical gap is 3.8 eV (quoted by Gillen et al., arXiv:1208.0503), while in our test HSE06 gave 5.1 with Tb's 4f shell frozen.", "In our tests on oxides, the gap in r²SCAN with a U missed measured ones by 0.5 eV on average, and was about as often too wide as too narrow.", "r²SCAN+U can choose the wrong magnetic order, or give one to a crystal that really has none."], "structure": {"cell": {"a": 5.258, "b": 5.585, "c": 9.16, "beta": 124.73}, "sites": [["Tb", "4e", 0.2302, 0.0704, 0.7489], ["Zn", "2a", 0, 0, 0], ["Mn", "2d", 0.5, 0, 0.5], ["O", "4e", 0.1544, 0.1851, 0.449], ["O", "4e", 0.2627, 0.7104, 0.4434], ["O", "4e", 0.3651, 0.0349, 0.2598]], "relaxed_in": "r²SCAN+U (U = 1.7 eV on Mn)", "before_relaxation": {"source": "a calculated one from the Open Quantum Materials Database", "space_group": "P2_1/c", "cell": {"a": 5.259, "b": 5.59, "c": 9.169, "beta": 124.68}, "sites": [["Tb", "4e", 0.2295, 0.071, 0.7489], ["Zn", "2a", 0, 0, 0], ["Mn", "2d", 0.5, 0, 0.5], ["O", "4e", 0.1508, 0.1857, 0.4476], ["O", "4e", 0.2618, 0.7085, 0.4421], ["O", "4e", 0.368, 0.0363, 0.2591]]}}, "values": {"formation_energy_eV_per_atom": -2.956, "energy_above_hull_meV_per_atom": 0, "band_gap_eV": 2.43, "gap_is_direct": false, "least_direct_gap_eV": 2.49, "density_g_per_cm3": 8.03, "volume_Å3_per_atom": 11.05, "magnetic_order_without_4f_moments": "ferromagnetic", "kind_of_order_is_decided_in_this_method": true, "net_moment_without_4f_moments_μB_per_formula_unit": 3.0, "dimensions_of_bonding": 3, "is_polar": false, "nearest_neighbours_Å": {"Mn–O": 1.9, "Zn–O": 2.04, "Tb–O": 2.25}, "neighbours": {"Tb": "8 O at 2.25 to 2.66 Å [1 more O at 3.14 Å]", "Zn": "6 O (2 at 2.04, 2 at 2.09 and 2 at 2.10 Å) [ZnO₆ octahedron]", "Mn": "6 O (4 at 1.90 and 2 at 1.92 Å) [MnO₆ octahedron]", "O1": "1 Mn at 1.90 Å, 1 Zn at 2.10 Å and 3 Tb (1 at 2.29, 1 at 2.49 and 1 at 2.62 Å)", "O2": "1 Mn at 1.92 Å, 1 Zn at 2.09 Å and 3 Tb (1 at 2.31, 1 at 2.47 and 1 at 2.66 Å)", "O3": "1 Mn at 1.90 Å, 1 Zn at 2.04 Å and 2 Tb at 2.25 and 2.30 Å"}, "shortest_distances_of_other_pairs_Å": {"Tb–Zn": 3.05, "Tb–Mn": 3.06, "Tb–Tb": 3.7, "Zn–Mn": 3.76}, "lowest_mixture_of_other_formulas": [{"formula": "Tb2Mn2O7", "space_group": "Fd-3m", "share_of_atoms": 0.55, "formation_energy_eV_per_atom": -2.907, "structure_is_from": "the Materials Project"}, {"formula": "Tb2O3", "space_group": "Ia-3", "share_of_atoms": 0.25, "formation_energy_eV_per_atom": -3.96, "structure_is_from": "the Materials Project"}, {"formula": "ZnO", "space_group": "P6_3mc", "share_of_atoms": 0.2, "formation_energy_eV_per_atom": -1.71, "structure_is_from": "the Materials Project"}], "energy_above_that_mixture_meV_per_atom": -24}, "notes_on_the_results": {"notes": ["Through its 8 O, Tb shares faces with 1 Zn and 1 Mn, edges with 4 Tb, 2 Zn and 2 Mn, and corners with 6 Tb, 1 Zn and 1 Mn. Through its 6 O, Zn shares faces with 2 Tb, edges with 4 Tb, and corners with 2 Tb and 6 Mn. Through its 6 O, Mn shares faces with 2 Tb, edges with 4 Tb, and corners with 2 Tb and 6 Zn.", "The formation energy is relative to hcp Tb (taken without spin, though weak 5d moments would lower that metal by about 20 meV per atom in r²SCAN with 4f frozen), hcp Zn, Mn's fitted energy and O₂'s fitted energy.", "Occupations of the d shells' natural orbitals, out of 1 for each spin, with U = 1.7 eV on Mn: Mn, majority 0.99 × 3, 0.49 × 2 and minority 0.33, 0.32, 0.13 × 2, 0.12.", "The band gap is indirect, from the zone-boundary point k = (0.5, 0, 0) to the zone-boundary point k = (0.5, 0.5, −0.5). Both edges of the gap belong to the majority spin. The least direct gap within one spin lies at the zone-boundary point k = (0.5, 0.5, −0.5). Here k is in the reciprocal axes of the conventional cell."]}, "run_times": {"relaxation_and_ground_state": ["The learned potential PET-OMat, first guess at the structure, which DFT may not use (20 atoms): 12 s on 4 vCPUs (AMD EPYC).", "Our DFT code, r²SCAN+U single point, 7 runs (20 atoms): from 5 s (36 k-points, light settings) to 14 s (48 k-points, spin-polarised) on 4 vCPUs (AMD EPYC), summing to 64 s.", "Our DFT code, r²SCAN+U single point, 12 runs (spin-polarised): from 4 s (20 atoms, 36 k-points, light settings) to 29 s (40 atoms, 96 k-points) on 16 vCPUs (AMD EPYC), summing to 2.4 min.", "Our DFT code, r²SCAN+U relaxation (20 atoms, 48 k-points, spin-polarised, 6 steps): 12 s on 16 vCPUs (AMD EPYC).", "Our DFT code, r²SCAN+U single point with band energies, 3 runs (20 atoms, 192 k-points, spin-polarised): from 11 s (bands at 10 k-points) to 18 s (bands at 113 k-points) on 16 vCPUs (AMD EPYC), summing to 44 s.", "Together these used 58 vCPU-minutes."]}}